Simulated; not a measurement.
{"formula": "BaTiP2S8", "space_group": "P-3", "property": "spin–orbit splittings at the band edges", "method": {"name": "r²SCAN with spin–orbit coupling", "program": "dft", "known_error": "In our tests on 11 semiconductors with no atom heavier than tellurium, r²SCAN's split-off energies were typically 5% under the measured ones (in Carrier and Wei, arXiv:cond-mat/0403409), while its gaps are usually too narrow, and its spin splittings have had only one test against measurement (Sakano et al., arXiv:1205.3005)."}, "notes": ["The bands, and so the gap, were made self-consistent with spin–orbit coupling, with no atom moved.", "The crystal has an inversion, which with time reversal keeps every level twofold, so no band's spins are split.", "Coordinates of k are in the reciprocal axes of the conventional cell."], "structure": {"cell": {"a": 5.967, "c": 8.64}, "sites": [["Ba", "1a", 0, 0, 0], ["Ti", "1b", 0, 0, 0.5], ["P", "2d", "1/3", "2/3", 0.2654], ["S", "2d", "1/3", "2/3", 0.0348], ["S", "6g", 0.0023, 0.3305, 0.3336]], "relaxed_in": "r²SCAN", "starting_structure": "a calculated one from the Alexandria database"}, "values": {"r²SCAN_gap_without_the_coupling_eV": 0.96, "r²SCAN_gap_with_the_coupling_eV": 0.96, "valence_top_at": "near k = (0.33, 0.33, 0.17)", "conduction_bottom_at": "near k = (0.5, −0.1, 0.23)", "valence_spin_splitting_meV": 0, "valence_spin_splitting_coefficient_α_eV_Å": 0, "conduction_spin_splitting_meV": 0, "conduction_spin_splitting_coefficient_α_eV_Å": 0}, "ground_state": {"method": "r²SCAN", "program": "dft", "energy_above_hull_meV_per_atom": 80, "magnetic_order": "none"}, "notes_on_the_results": {"notes": ["Without the coupling, neither edge is a threefold level that lies clear of the other bands, so no split-off energy is given.", "The remaining notes are on the crystal's structure and ground state.", "At its size, the gap in r²SCAN is typically 20 to 40% too narrow, by our tests, and can be under half the real one."]}, "run_times": {"this_property": ["r²SCAN+SOC single point with band energies (12 atoms, 72 k-points, with a search for the band edges over many further k-points): 9 s on 16 vCPUs (AMD EPYC)."]}}